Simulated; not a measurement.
{"formula": "K2Fe(PO4)2", "space_group": "P-3", "property": "magnetocrystalline anisotropy and orbital moments", "method": {"name": "r²SCAN with spin–orbit coupling, in the projected form, by second variation", "program": "dft", "known_error": "Our tests hardly cover such a crystal, and so don't give its error. r²SCAN has no unique form for spins that can tilt. On 60 random magnets with small cells, in the DFT code but with older PAW data and coarser k-meshes, the spin–orbit part in its multicollinear form, which we trust less, differed from the projected form's by a median of 21%, and had the other sign for 6. In the projected form, second variation came within 10% of self-consistent runs for 56 of the 58 of those that had both."}, "notes": ["These values belong to the calculated collinear order, which may well not be the real one, and another order would have others.", "The anisotropy is for 0 K, and includes the dipolar energy. We haven't tested the orbital moments against measurements.", "An element's sites are numbered as they come in the structure.", "The remaining notes are on the crystal's structure and ground state.", "In our tests on oxides, the gap in r²SCAN with a U missed measured ones by 0.5 eV on average, and was about as often too wide as too narrow.", "r²SCAN+U can choose the wrong magnetic order, or give one to a crystal that really has none."], "caution": "Some of these results are doubtful; see the notes after them.", "structure": {"cell": {"a": 5.022, "c": 8.898}, "sites": [["K", "2d", "1/3", "2/3", 0.3467], ["Fe", "1a", 0, 0, 0], ["P", "2d", "1/3", "2/3", 0.8189], ["O", "2d", "1/3", "2/3", 0.6467], ["O", "6g", 0.0734, 0.3498, 0.8702]], "relaxed_in": "r²SCAN+U (U = 2.5 eV on Fe)", "starting_structure": "a calculated one, made by putting other elements into a structure from the Materials Project or the Crystallography Open Database and relaxing it with the learned potential PET-OMat"}, "values": {"anisotropy_constant_MJ_per_m3": 0.25, "anisotropy_energy_meV_per_magnetic_atom": 0.3, "easy_axis": "[0.27 1 −0.50]", "hard_axis": "[1 −0.74 −0.55]", "direction_is_clear_of_the_known_error": null, "orbital_moments_μB": {"spins along [0.27 1 −0.50]": {"Fe": 0.004}, "spins along [1 0.74 0.26]": {"Fe": 0.011}}}, "ground_state": {"method": "r²SCAN+U", "program": "dft", "energy_above_hull_meV_per_atom": 82, "magnetic_order": "antiferromagnetic", "kind_of_order_is_decided_in_this_method": false}, "notes_on_the_results": {"notes": ["In the calculated order, spins are opposed in 2/3 of the Fe–Fe pairs at 5.02 Å. The real crystal's pattern can be another.", "These values may be far off, even in sign, since it is an insulator whose Fe has 4 of one spin's d orbitals, and none of the other's, over 80% full.", "Spin–orbit coupling is added to the collinear state by second variation. In r²SCAN the spin moments within atomic spheres are Fe ±3.60; O1 ±0.07; O2 ±0.10 and ±0.04 μB. This calculation leaves out the U, so its moments and gap differ from the ground state's. Without spin–orbit coupling, and on a rough k-mesh, the gap is about 0.2 eV.", "The easiest direction comes out as [0.27 1 −0.50]. Spins along [1 0.74 0.26] cost 0.303 meV per magnetic atom more, and along [1 −0.74 −0.55], the hardest, 0.578. The barrier between the first two is K = 0.249 MJ/m³. In our tests on insulators semilocal functionals have missed by as much as this K, so which direction is easiest is in some doubt. The order has less symmetry than the crystal, and this is for the domain whose spins are reversed by the shortest step along [110] and kept by that along a.", "In meV per magnetic atom, the energy along [1 0.74 0.26] less that along [0.27 1 −0.50] is made of +0.295 from spin–orbit coupling in second variation and +0.007 from the dipolar fields between the atoms (without a sample's shape). Half the change in each element's spin–orbit energy is K +0.001, Fe +0.327, P +0.000, O −0.030. That splits what two elements cause together equally between them, and would add up to the first part if second order were exact.", "Orbital moments are means over a site's atoms, projected on orthogonalised (Löwdin) atomic orbitals, in second variation, and positive where parallel to the atom's spin.", "The dipolar part is summed over the spin density of the run without spin–orbit coupling. It leaves out each atom's field on itself, taking an atom to be all the points that lie nearest to it. With touching spheres as the atoms, it would be +0.010 meV per magnetic atom, in place of +0.007.", "In its projected form, r²SCAN sees the spin density only along the direction that is being tested, so a tilt of the spins away from that direction has no exchange field.", "The finest k-mesh has 384 points, with a smearing of 0.05 eV. The directions are compared by their free energies at that smearing. The PAW data and the cutoff, of 594 eV, are the defaults of the DFT code.", "The remaining notes are on the crystal's structure and ground state.", "In its magnetic order, a distortion strains the crystal by up to 0.9% and shifts atoms by up to 0.07 Å, which is averaged out in the structure that is given."]}, "run_times": {"this_property": ["r²SCAN single point (26 atoms, 48 k-points, spin-polarised): 39 s on 8 vCPUs (Intel Xeon).", "NumPy and SciPy, dipolar sum over the spin density: 17 s on 8 vCPUs (Intel Xeon).", "r²SCAN single point with force-theorem magnetic anisotropy, continued from the converged state, 2 runs (26 atoms, 48 k-points, spin-polarised): 1.9 min and 11 min (384-point k-mesh for the non-self-consistent bands) on 8 vCPUs (Intel Xeon).", "Together these used 1.8 vCPU-hours."]}}